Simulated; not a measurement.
{"formula": "RbAuO", "space_group": "I4/mmm", "property": "large polarons", "method": {"name": "r²SCAN, by Fröhlich's model and Feynman's solution of it, from the band masses, the Born charges and the vibrations at Γ", "program": "dft", "known_error": "In our tests on six simple semiconductors and halides, the electrons' coupling lay within 20% of the value that follows from measurements in five (listed by Devreese, arXiv:cond-mat/0004497) and was half of it in CuCl (whose measured phonon we took from memory), and holes, edges of d or f bands and compounds of Pb, Bi or Po weren't tested."}, "notes": ["Spin–orbit coupling is left out. Where an edge is made of the levels of Au, other than s levels, it can change that carrier's mass severalfold, and the other values change with the mass.", "Masses are in electron masses, at the polar phonons' energy from each band edge, and α is the Fröhlich coupling. The model leaves out short-range forces, which can trap a carrier whatever its α.", "Here k is in the reciprocal vectors of the cell that is given.", "The remaining notes are on the crystal's structure and ground state.", "In our tests on compounds of Rh, Ir, Pd, Pt or Au with oxygen or a halogen, the gap in r²SCAN was typically 30 to 50% narrower than HSE06's, which may itself be too wide."], "structure": {"cell": {"a": 9.953, "c": 5.833}, "sites": [["Rb", "8i", 0.3063, 0, 0], ["Au", "8h", 0.3506, 0.3506, 0], ["O", "8j", 0.2116, 0.5, 0]], "relaxed_in": "r²SCAN", "starting_structure": "a calculated one from the Materials Project"}, "values": {"electron_frohlich_coupling": null, "electron_polaron_binding_meV": null, "electron_polaron_mass_m_e": null, "hole_frohlich_coupling": 8.05, "hole_polaron_binding_meV": null, "hole_polaron_mass_m_e": null, "mean_longitudinal_polar_phonon_meV": 20}, "ground_state": {"method": "r²SCAN", "program": "dft", "energy_above_hull_meV_per_atom": 0, "magnetic_order": "none"}, "notes_on_the_results": {"notes": ["ε∞ is 3.68 and ε₀ is 6.43, and 1/ε∞ − 1/ε₀, as a mean over directions, is 0.117. The longitudinal polar modes that screen most lie between 13 and 70 meV. One mean stands for them only roughly.", "Electrons, at Γ: the conductivity mass is 0.40, and α uses ⟨√m⟩² = 0.49. Summed over the polar modes, α is 2.32, and with a mean phonon of 20 meV the length √(ħ/2mω) is 19.8 Å. The polaron is bound by 47.6 meV, and its mass is 0.73. With the band's anisotropy, the coupling adds to the polaron's mass, to first order, as α = 2.90 would in a round band. By direction and band, the masses run from about 0.26 to 4.7 or more, so one mass stands for them only roughly. None of these numbers for the electrons counts as a value, since in r²SCAN another valley, or a flat stretch of the band, lies within 0.05 eV of their edge, and the model leaves that out.", "Holes, at the zone-boundary point k = (1, 0, 0): the conductivity mass is 5.2, and α uses ⟨√m⟩² = 6.6. Summed over the polar modes, α is 8.05, and with a mean phonon of 21 meV the length √(ħ/2mω) is 5.3 Å. The polaron is bound by 201 meV, and its mass is 320. With the band's anisotropy, the coupling adds to the polaron's mass, to first order, as α = 11.70 would in a round band. By direction and band, the masses run from about 2.1 to 29 or more, so one mass stands for them only roughly. The polaron's binding and mass count as no value, since so strongly coupled a carrier may well trap itself and hop, which a large polaron's model doesn't describe.", "Each band within 0.12 eV of an edge is calculated out to 0.4 Å⁻¹ from it, and interpolated smoothly between the calculated directions. The conductivity mass is from the carriers' mean squared speed in those bands, by Boltzmann's weights. Their kT is set to two fifths of the phonons' energy, so that a parabolic band's current would be carried at that energy.", "For the coupling and the range of masses, a band is taken as a parabola in each direction, which understates α and the polaron's mass where it flattens further out. Where it doesn't reach the phonons' energy, the parabola is fitted where it comes nearest to that, and is rough. In the coupling, a split-off band counts by its Boltzmann factor at 300 K, or is left out if it's over 0.04 eV away and flat in some direction. A polaron's mass is the conductivity mass times the factor that Feynman's whole solution gives for the ellipsoid that best fits its band."]}, "run_times": {"this_property": ["r²SCAN DFPT Γ-point phonons, permittivity and Born charges with their ground state (12 atoms, 48 k-points, further k-points of its own for the field's response): 32 s on 16 vCPUs (AMD EPYC).", "r²SCAN single point with band energies, 3 runs (12 atoms, 32 k-points): from 18 s (bands at 49 k-points) to 20 s (bands at 7 k-points) on 4 vCPUs, summing to 57 s.", "Together these used 12 vCPU-minutes."]}}